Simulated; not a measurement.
{"formula": "Rb5Fe3O6", "space_group": "I-42d", "property": "magnetic ground state among collinear orders", "method": {"name": "r²SCAN+U (U = 2.5 eV on Fe)", "program": "dft", "known_error": "On oxides and halides with a U in our tests, it told rightly whether a magnet has a net moment or is an antiferromagnet in 158 of 184, missed measured ordered moments by 0.3 μB on average, and gave an order to 10 of 11 that really have none. Its competing phases and elements may have used any of our builds. Put on one zero, their energies agreed within 0.13 meV per atom in nine of ten, but about one magnetic run in fifty ended in another state."}, "notes": ["The moments are spins alone, and a site's is that within a sphere whose radius is about 0.4 of its atom's shortest bond.", "A label such as Fe1 counts that element's sites, in the structure's order.", "In our tests on oxides, the gap in r²SCAN with a U missed measured ones by 0.5 eV on average, and was about as often too wide as too narrow."], "caution": "Some of these results are doubtful; see the notes after them.", "values": {"magnetic_order": "ferrimagnetic", "kind_of_order_is_decided_in_this_method": true, "net_moment_μB_per_formula_unit": 3.0, "magnetisation_T": 0.13, "site_moments_μB": {"Fe1": -3.68, "Fe2": 3.16, "O1": 0.13, "O2": -0.06}, "list_of_orders": [{"order": "the ground state's order (spins opposed in all of the Fe1–Fe2 pairs at 3.63 Å, none of the Fe2–Fe2 pairs at 5.65 Å and none at 6.06 Å)", "energy_meV_per_magnetic_atom": -171}, {"order": "spins opposed in 3/4 of the Fe1–Fe2 pairs at 3.63 Å, 3/4 of the Fe2–Fe2 pairs at 5.65 Å and half at 6.06 Å", "energy_meV_per_magnetic_atom": -129}, {"order": "spins opposed in 3/4 of the Fe1–Fe2 pairs at 3.63 Å, half of the Fe2–Fe2 pairs at 5.65 Å and half at 6.06 Å", "energy_meV_per_magnetic_atom": -129}, {"order": "parallel spins", "energy_meV_per_magnetic_atom": 0}]}, "structure": {"cell": {"a": 8.668, "c": 14.775}, "sites": [["Rb", "4a", 0, 0, 0], ["Rb", "8c", 0, 0, 0.2446], ["Rb", "8d", 0.2856, 0.25, 0.125], ["Fe", "4b", 0, 0, 0.5], ["Fe", "8d", 0.7591, 0.25, 0.125], ["O", "8d", 0.971, 0.25, 0.125], ["O", "16e", 0.0777, 0.1581, 0.4253]], "relaxed_in": "r²SCAN+U (U = 2.5 eV on Fe)", "starting_structure": "a calculated one from the Materials Project"}, "ground_state": {"method": "r²SCAN+U", "program": "dft", "energy_above_hull_meV_per_atom": 3}, "notes_on_the_results": {"notes": ["By their coarse meshes of k-points, the list's energies can be several meV off.", "The lowest calculated mixture of competing phases rests on the fitted energy of Fe, with which that metal's compounds are usually off by 0.1 eV for each of its atoms, and seldom by over 0.3. Alloys and other metal-rich compounds of Fe are left out in r²SCAN+U, and one of them might lower the mixture.", "Spins are opposed in all of the Fe1–Fe2 pairs at 3.63 Å. The pairs that O bridges at over 140° are Fe–O–Fe at 3.63 Å (148°), all opposed.", "This is the lowest state found from 13 collinear starts. The list's distances and energies, per Fe, are from rougher runs with fewer k-points, on the structure relaxed from parallel spins. With the two compared states relaxed and with the full k-points, this state lies 183 meV per Fe below parallel spins. The list leaves out further states, from −89 up.", "The electrons with a U may settle in several states, and this is the lowest that a search found in this cell."]}}